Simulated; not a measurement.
{"formula": "Ca2SnO4", "space_group": "P4_2/ncm", "property": "effective masses", "method": {"name": "r²SCAN without spin–orbit coupling or phonons, as the bare bands' conductivity masses, averaged over each edge's carriers at 300 K", "program": "The DFT code and BoltzTraP2 26.3.1", "known_error": "We have no test on bands as narrow as its holes', whose masses depend strongly on the functional, and whose real carriers often hop as small polarons, while in our tests the electrons' masses of 12 semiconductors were 8% off HSE06's."}, "notes": ["A carrier's mass is the harmonic mean over directions.", "The distance to the next band is the least at one k-point, among the states within 0.1 eV of the edge.", "Coordinates of k are in the reciprocal axes of the conventional cell.", "The remaining notes are on the crystal's structure and ground state.", "The gap in r²SCAN is typically 20 to 30% too narrow, by our tests."], "values": {"electron_mass_mₑ": 0.43, "electron_masses_by_direction_mₑ": {"in the ab plane": 0.39, "along c": 0.56}, "electron_density_of_states_mass_mₑ": 0.43, "effective_density_of_conduction_states_at_300_K_per_cm3": 7.1e+18, "conduction_bottom_at": "Γ", "distance_to_the_next_conduction_band_eV": 0.53, "hole_mass_mₑ": 4.9, "hole_masses_by_direction_mₑ": {"in the ab plane": 3.7, "along c": 14}, "hole_density_of_states_mass_mₑ": 14, "effective_density_of_valence_states_at_300_K_per_cm3": 1.3e+21, "valence_top_at": "near k = (0.35, 0.35, 0)", "distance_to_the_next_valence_band_eV": 0.0}, "structure": {"origin_choice": 2, "cell": {"a": 5.722, "c": 11.599}, "sites": [["Ca", "8i", 0.0247, 0.0247, 0.1494], ["Sn", "4c", 0, 0, 0.5], ["O", "4a", 0.75, 0.25, 0], ["O", "4e", 0.25, 0.25, 0.4542], ["O", "8i", 0.0641, 0.0641, 0.6698]], "relaxed_in": "r²SCAN", "starting_structure": "a guess, made by putting other elements into another crystal's structure, and relaxing or resizing it with learned potentials"}, "ground_state": {"method": "r²SCAN", "program": "dft", "energy_above_hull_meV_per_atom": 74, "magnetic_order": "none"}, "notes_on_the_results": {"notes": ["The remaining notes are on the crystal's structure and ground state.", "The crystal lies 74 meV per atom above another structure of this formula, a measured one (COD 1529022) in space group Pbam."]}, "run_times": {"this_property": ["r²SCAN single point with band energies, 6 runs (28 atoms, 32 k-points): from 9 s (bands at 24 k-points) to 52 s (bands at 320 k-points) on 16 vCPUs (AMD EPYC), summing to 2.8 min.", "r²SCAN single point with band energies (28 atoms, 32 k-points, bands at 1 k-point): 13 s on 4 vCPUs (AMD EPYC).", "BoltzTraP2, band interpolation and Boltzmann transport (28 atoms, 12 bands, 410 irreducible k-points): 9 s on 4 vCPUs (AMD EPYC).", "Together these used 45 vCPU-minutes."]}}